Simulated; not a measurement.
{"formula": "Cs2MoO2S2", "space_group": "C2/c", "property": "band gap under pressure", "method": {"name": "r²SCAN+rVV10, from cells of slightly less and more volume with the shape and atoms relaxed, at 0 K", "program": "dft", "known_error": "In our tests of r²SCAN on nine mostly stiff crystals without moments, the gap's dE/d ln V was on average 1.0 eV from the measured one and its dE/dP 7 meV per GPa, though a soft crystal's error per GPa can be many times that."}, "notes": ["The remaining notes are on the crystal's structure and ground state.", "The gap in r²SCAN+rVV10 is typically 20 to 30% too narrow, by our tests."], "structure": {"cell": {"a": 11.605, "b": 7.685, "c": 9.777, "beta": 117.91}, "sites": [["Cs", "8f", 0.1976, 0.0598, 0.3364], ["Mo", "4e", 0, 0.5808, 0.25], ["O", "8f", 0.1403, 0.4529, 0.3177], ["S", "8f", 0.0132, 0.2506, 0.9416]], "relaxed_in": "r²SCAN+rVV10", "starting_structure": "a calculated one from the Materials Project"}, "values": {"gap_slope_with_pressure_meV_per_GPa": -117, "gap_slope_with_log_volume_eV": 2.06, "least_direct_gap_slope_with_log_volume_eV": 1.0, "hydrostatic_bulk_modulus_GPa": 17.6}, "ground_state": {"method": "r²SCAN+rVV10", "program": "dft", "energy_above_hull_meV_per_atom": 0, "band_gap_eV": 2.45, "magnetic_order": "none"}, "notes_on_the_results": {"notes": ["With 2% less and more volume (steps of 0.02 in ln V), and the shape and atoms relaxed, the pressure changes by +0.38 and −0.32 GPa, which is a bulk modulus of 17.6 GPa. Each 1% of volume changes a by 0.49%, b by 0.16% and c by 0.69%, and the angles too.", "The r²SCAN+rVV10 gap changes by −42 meV when squeezed and by +40 meV when stretched, so dE/d ln V is 2.06 eV and dE/dP is −117.1 meV per GPa.", "The least direct gap changes by −20 meV when squeezed and by +20 meV when stretched, so its dE/d ln V is 1.00 eV and its dE/dP is −56.8 meV per GPa."]}, "run_times": {"this_property": ["r²SCAN+rVV10 relaxation in a fixed cell, 9 runs (14 atoms, 120 k-points): from 9 s (1 step) to 33 s (6 steps) on 16 vCPUs (AMD EPYC), summing to 3.2 min.", "r²SCAN+rVV10 single point with band energies, 3 runs (14 atoms, 30 k-points): from 8 s (bands at 39 k-points) to 8 s (bands at 36 k-points) on 16 vCPUs (AMD EPYC), summing to 24 s.", "Together these used 58 vCPU-minutes."]}}